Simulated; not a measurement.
{"formula": "Y4Co3Al16", "space_group": "P4/mmm", "property": "Bader charges", "method": {"name": "r²SCAN, with Bader's analysis of the density", "program": "our DFT code", "known_error": "In our tests on over 100 crystals, our DFT code's and VASP's mean charges of an element differed by 0.01 e in the median, and by about 0.3 e at most, in perchlorates, where our DFT code's match a calculation with all the electrons."}, "notes": ["Sites are numbered by element in the order of the structure's list, and are given only where an element's atoms differ by 0.05 e or more.", "A Bader charge is not an oxidation state: in a salt it's usually smaller, and in an alloy it also counts how the atoms share the space.", "Our own script averages the atoms' charges, and gives any maximum of the density on a bond between two like atoms of a non-metal or metalloid to those atoms.", "Electrons between the atoms, as in an electride, count as an atom's unless the density has a maximum there.", "The remaining notes are on the crystal's structure and ground state.", "r²SCAN puts the magnetic metals Cr, Fe and Co too low in energy beside many of their compounds, so one that has been made can seem unstable, most of all where that element is among its competing phases."], "structure": {"cell": {"a": 5.995, "c": 11.119}, "sites": [["Y", "4i", 0, 0.5, 0.193], ["Co", "1a", 0, 0, 0], ["Co", "2e", 0, 0.5, 0.5], ["Al", "2g", 0, 0, 0.2136], ["Al", "2h", 0.5, 0.5, 0.1927], ["Al", "4j", 0.2756, 0.2756, 0], ["Al", "8r", 0.2495, 0.2495, 0.3853]], "relaxed_in": "r²SCAN", "starting_structure": "a calculated one from the Alexandria database"}, "values": {"mean_charges_e": {"Y": 1.37, "Co": -3.58, "Al": 0.33}, "charges_of_unlike_sites_e": {"Co1": -3.33, "Co2": -3.71, "Al1": -0.07, "Al2": -0.52, "Al3": 0.12, "Al4": 0.75}, "mean_basin_volumes_Å3": {"Y": 15.4, "Co": 29.3, "Al": 15.6}}, "ground_state": {"method": "r²SCAN", "program": "our DFT code", "energy_above_hull_meV_per_atom": 16, "magnetic_order": "none"}, "run_times": {"this_property": ["Our DFT code, r²SCAN single point with Bader charges (23 atoms, 216 k-points): 19 s on 16 vCPUs (AMD EPYC)."]}}